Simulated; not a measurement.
{"film": "amorphous In–Ga–Zn oxide (In:Ga:Zn = 1:4:1)", "defect": "one H in an oxygen vacancy", "method": "Plane-wave PAW DFT in VASP 6.6.1, with the potentials In_d, Ga_d_GW, Zn, O and H, at 450 eV, in a periodic amorphous cell of about 72 metal atoms, made self-consistent at the one k-point (¼, ¼, ¼). Each run begins with a rough one in PBEsol, which in a charged cell gives a BRMIX warning, as it starts from neutral atoms. Every run is a single point at a structure that r²SCAN relaxed in our DFT code, in a cell that a learned potential had quenched. A defect's structure is a minimum from a search about one site. It needn't be the lowest there, nor its charge the stable one. The cell has one defect for about 100 O, and a uniform background cancels any charge. Its O are matched to the perfect film's by the least movement, which also names any vacant site, and a distance from the defect is from the nearest of that site and its H. r²SCAN and LAK are meta-GGAs, and HSE06 is a screened hybrid. A shift is a core electron's binding energy, as XPS sees it, less its element's mean in the perfect cell. An initial-state shift has no hole, and is that of the depth of r²SCAN's 1s level, for the metals too. A shift with the hole comes from the cost in total energy of taking an electron from one atom's O 1s, In 3d, Ga 2p or Zn 2p shell and out of the cell, while the valence electrons relax, without spin, and the atoms and the other core electrons are held. That cost less the 1s level's depth is set against its mean over eight O, or two atoms of that metal, drawn at random from the perfect cell, and the difference is added to the initial-state shift. A defect's cell is aligned with the perfect one on the levels of the half of the atoms that lie furthest from the defect. The atoms described are any hydroxyl's O, the nearest metal to any H on metal and, where electrons are trapped, the nearby metal or pair of metals whose spheres gain most s electrons in r²SCAN. Beside an H, those must also match the metals that hold the electrons in our DFT code. If that leaves no O or no metal, the most changed one is added, which is that within 4 Å whose 1s level the defect moves most, up or down. In, Ga and Zn count as bonded to O within 2.65, 2.35 and 2.5 Å, and to H within 2.45, 2.2 and 2.25, and H to O within 1.3.", "film's_making": "The film is modelled by 8 cubic, periodic and stoichiometric cells of 174 atoms, with no surface and no hydrogen of their own. A learned potential cooled each from a melt, at 10 K/ps from 1,900 to 700 K, at no pressure. r²SCAN relaxed the cells to zero pressure, though a cube keeps a shear stress of about 1 GPa, and aged them: it put a vacancy (neutral, and +2) or a proton at each O, or a hydride beside each metal atom, relaxed, undid that and relaxed again, and kept any form that was over 0.04 eV lower with no O–O or metal–metal bond. A wider search can still find lower ones. A sputtered or ALD film isn't made so, and its structure may differ.", "known_errors": "An initial-state shift can have the wrong sign beside a defect: in our first 450 or so defects, r²SCAN's hole added 0.4 to 1.0 eV at a hydroxyl, and took 0.3 to 1.0 eV from a metal with trapped electrons, 0.2 ± 0.1 from a hydride's metal and 0.1 ± 0.2 from an O beside a vacancy. Beside a charged defect that was alone, with no free carriers, the shifts would be roughly 0.2 eV higher for each positive charge and lower for each negative one, which can be 100% of them, and that isn't added. The few drawn atoms leave the zero of the shifts with a hole unsure by about 0.04 eV, or 8% of a shift of 0.5 eV. In five defects' cells, a cutoff of 600 eV or four k-points moved r²SCAN's shifts by at most 0.01 eV, or 2% of their mean size. Between gases, such shifts were within about 5% of those of PySCF with all electrons, though each metal had only two or three gases. No larger cell was tried, and no second code has repeated a film.", "lab_check": "Against hydroxyls' measured O 1s shifts in eight crystalline hydroxides and oxyhydroxides, r²SCAN's were 14% (0.16 eV) off on average, mostly too small, which passes our bar of 25%. LAK's and HSE06's were 12% off. In amorphous InGaZnO₄, ZnGa₂O₄ and ZnAl₂O₄, seven separations of O 1s from a metal's line, less the same in that metal's own oxide, were 92% (0.23 eV) off in r²SCAN, which misses that bar, though the sources themselves scatter by 0.1 to 0.3 eV. The shifts of metal–metal bonds in GaSe and InSe had the right sign and were 33% too small, but are too few for a test. No shift at a vacancy or a hydride was checked.", "series": "XPS shifts: single H atoms in oxygen vacancies in amorphous In–Ga–Zn oxide (In:Ga:Zn = 1:4:1)", "cell": {"name": "cell 2, site 112", "atoms_with_no_defect": "In12 Ga48 Zn12 O102", "side_Å": 12.82, "film's_density_g/cm³": 5.53}, "charge": "−1", "hydrogen_is": "H on metal", "metals_about_the_vacant_site_in_the_perfect_film": "Ga3", "atoms_within_4_Å_of_the_defect_or_described_below,_by_their_numbers_in_this_cell,_xyz_in_Å": "the vacant site: 0.15 -0.55 -0.36; H 173: 0.00 0.00 0.00; Ga 22: -0.56 -1.05 1.18; Ga 19: 0.98 1.05 -1.24; O 86: -0.92 -2.30 -0.41; Ga 53: -1.16 -1.41 -1.98; O 98: -0.63 0.38 -2.31; Zn 61: -0.02 1.88 1.49; O 151: 0.48 0.12 2.39; O 120: 2.43 0.35 -0.09; O 128: 0.53 2.59 -0.31; In 7: 1.07 -3.21 -0.12; O 94: -1.98 1.83 1.00; Ga 38: 2.91 -1.44 -0.58; O 125: -2.34 -0.90 1.55; O 123: -2.99 -0.55 -1.04; Zn 62: 2.52 0.13 2.01; O 145: -0.19 -2.78 2.02; O 164: 0.08 -2.11 -3.31; O 104: 2.60 -1.65 -2.39; Ga 25: -3.15 1.24 -0.25; O 122: 1.81 1.24 -2.88; Zn 64: 0.54 -0.13 -4.01; Ga 12: -3.36 -1.95 0.25; O 124: 2.80 -1.77 2.27; O 133: 1.80 2.89 2.04; O 111: -2.67 2.38 -1.75; Ga 23: -2.04 1.34 -3.15", "about_this_form": ["Its H is bonded as at charge +1, and metals nearby trap the two further electrons. Except in Ga-rich films with no In, such forms nearly always lie over their site's form at +1 in HSE06, even with the Fermi level at the conduction edge.", "The film doesn't go back once this defect is undone, so its changes include a lasting rearrangement."], "atoms": [{"line": "O 1s of atom 86", "is": "the most changed O within 4 Å", "neighbours_(and_how_many_O_each_metal_has)": "Ga at 1.82 Å (5 O), Ga at 2.05 Å (4 O), In at 2.21 Å (4 O)", "from_the_defect_Å": 2.05, "in_the_perfect_film": "Ga at 1.90 Å (6 O), Ga at 2.00 Å (6 O), In at 2.14 Å (5 O)", "moved_from_there_Å": 0.57, "initial-state_shift_in_r²SCAN_eV": 0.24, "of_which_the_change_from_the_perfect_film_eV": 0.73, "shift_with_the_hole_eV": {"r²SCAN": -0.16, "LAK": -0.17, "HSE06": -0.17}}, {"line": "Ga 2p of atom 22", "is": "the nearest metal to an H on metal", "neighbours": "O at 1.83, 1.96, 1.98 and 2.05 Å; H at 1.67 Å; nearest metal Zn at 2.99 Å", "from_the_defect_Å": 1.67, "in_the_perfect_film": "O at 1.83, 1.84, 1.85 and 1.95 Å; nearest metal Zn at 3.05 Å", "moved_from_there_Å": 0.14, "initial-state_shift_in_r²SCAN_eV": 0.61, "of_which_the_change_from_the_perfect_film_eV": 0.41, "shift_with_the_hole_eV": {"r²SCAN": 0.34, "LAK": 0.37, "HSE06": 0.35}}, {"line": "In 3d of atom 7", "is": "a metal with a share of the trapped electrons", "neighbours": "O at 2.03, 2.21, 2.52 and 2.55 Å; nearest metal Ga at 2.59 Å", "from_the_defect_Å": 2.82, "in_the_perfect_film": "O at 2.08, 2.08, 2.11, 2.14 and 2.20 Å; nearest metal Ga at 2.96 Å", "moved_from_there_Å": 2.28, "s_electrons_gained_in_r²SCAN": 0.23, "initial-state_shift_in_r²SCAN_eV": 0.62, "of_which_the_change_from_the_perfect_film_eV": 0.4, "shift_with_the_hole_eV": {"r²SCAN": 0.08, "LAK": 0.12, "HSE06": 0.08}}, {"line": "Ga 2p of atom 38", "is": "a metal with a share of the trapped electrons", "neighbours": "O at 1.84, 1.86 and 1.92 Å; nearest metal In at 2.59 Å", "from_the_defect_Å": 2.91, "in_the_perfect_film": "O at 1.83, 1.84, 1.95, 2.09 and 2.15 Å; nearest metal In at 2.82 Å", "moved_from_there_Å": 0.46, "s_electrons_gained_in_r²SCAN": 0.1, "initial-state_shift_in_r²SCAN_eV": 0.14, "of_which_the_change_from_the_perfect_film_eV": -0.09, "shift_with_the_hole_eV": {"r²SCAN": -0.36, "LAK": -0.42, "HSE06": -0.37}}], "other_atoms_within_4_Å": {"columns": "the atom (and its neighbours), its distance from the defect in Å, its initial-state shift in r²SCAN, and the change in that from the perfect film, in eV", "rows": ["Ga 19 (4 O and 1 H, was 5 O) 1.90 0.71 0.47", "Ga 53 (5 O, was 6 O) 2.25 0.47 0.43", "O 98 (Ga3Zn) 2.29 0.94 0.58", "Zn 61 (5 O) 2.40 -0.14 -0.01", "O 151 (Ga2Zn2) 2.44 0.64 0.01", "O 120 (Ga2Zn2) 2.46 0.72 0.43", "O 128 (Ga2Zn2) 2.66 0.43 -0.12", "O 94 (Ga2Zn) 2.88 -0.64 -0.01", "O 125 (Ga3) 2.95 0.14 0.19", "O 123 (Ga4) 3.21 0.25 0.14", "Zn 62 (4 O, was 5 O) 3.23 0.37 0.29", "O 145 (In2Ga2, was InGa2) 3.28 0.85 0.38", "O 164 (Ga3Zn, was InGa2) 3.34 -0.08 -0.06", "O 104 (Ga2Zn) 3.36 -0.57 -0.53", "Ga 25 (4 O) 3.39 -0.07 -0.02", "O 122 (GaZn3) 3.51 -0.07 -0.10", "Zn 64 (5 O, was 4 O) 3.70 0.03 -0.21", "Ga 12 (5 O, was 6 O) 3.82 -0.21 0.29", "O 124 (In2Zn, was In2GaZn) 3.93 -0.34 -0.58", "O 133 (Ga3Zn, was Ga2Zn2) 3.97 -0.40 -0.11", "O 111 (Ga3, was Ga3Zn) 3.98 0.36 -0.38", "Ga 23 (4 O) 3.99 0.23 0.23"]}, "initial-state_shifts_in_r²SCAN_of_the_cell's_101_O": {"mean_change_from_the_perfect_film_of_the_15_within_4_Å_eV": 0.04, "greatest_eV": {"here": 1.13, "at_the_same_sites_in_the_perfect_film": 1.29}, "number_over_+0.8_eV": {"here": 5, "at_the_same_sites_in_the_perfect_film": 1}}, "rough_addition_to_the_shifts_beside_the_defect_if_it_were_alone,_with_no_background_or_free_carriers,_as_a_point_charge_in_the_film's_calculated_static_permittivity_eV": -0.22, "mean_seconds_for_one_hole_on_16_vCPUs,_with_the_last_two_starting_from_r²SCAN's_orbitals": {"the start in PBEsol": 333, "r²SCAN": 573, "LAK": 507, "HSE06": 3029}, "run_times": ["r²SCAN ground state, with core levels and field gradients, in VASP, 2 runs (174 atoms): 726 to 845 s each on 16 vCPUs (AMD EPYC).", "single points with a core hole in r²SCAN, then LAK, then HSE06, in VASP, 4 runs (174 atoms): 3,778 to 5,706 s each on 16 vCPUs (AMD EPYC, Intel Xeon).", "LAK ground state, with core levels and field gradients, in VASP (174 atoms): 948 s on 16 vCPUs (Intel Xeon).", "HSE06 ground state, with core levels and field gradients, in VASP (174 atoms): 4,022 s on 16 vCPUs (AMD EPYC)."]}